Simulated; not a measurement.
{"series": "W(N(CH3)2)* → W(CH3NCH2)* + H*, on the clean faces of conductors", "what_changes": "the face", "about": "These values are gathered from the members' own records, and the series may have further members that aren't given here. A pair of members is compared in the methods that have both. The methods disagree on it if two put it in opposite orders, each by more than any stated margin, and it's otherwise too close to tell if one is within that margin. Signs are counted likewise. A percentage is null where the mean size is within the margin. Agreement between methods doesn't show that they're right.", "quantities": [{"quantity": "the reaction's energy, in eV", "methods_and_checks": ["Plane-wave PAW DFT. rev-vdW-DF2 made the structures and vibrations, from starts that learned potentials proposed, and r²SCAN+rVV10, optB88-vdW and RPBE are single points on those structures. optB88-vdW is close kin to rev-vdW-DF2, so their agreement shows little, and RPBE has no dispersion, so it binds large fragments too weakly. A star marks what is adsorbed. Each fragment is alone in its cell on a clean face, where a film that grows is crowded and rough. Energies are electronic, with no zero-point energy unless they say so. Against 9 binding energies of H, O and small molecules on Ru, Rh and Ir, derived from measurements, the mean absolute error was 0.33 eV (29% of the mean size) in rev-vdW-DF2, 0.49 (43%) in r²SCAN+rVV10, 0.33 (29%) in optB88-vdW and 0.29 (25%) in RPBE. In rev-vdW-DF2, all of them were too strong. RPBE's error is mostly that of NH₃ and two alkanes, which it binds too weakly or not at all. In rev-vdW-DF2, 7 differences between them of over 0.2 eV (0.61 on average) were 25% off, and 100% had the right sign. So rev-vdW-DF2 missed our pass mark (0.2 eV and 25%, with differences under 50% off and 85% right in sign). Trends between faces are barely tested. No measured case had a halogen, a precursor or a large ligand, or was on Mo or a compound. In all 26 whole reactions that were checked against tabulated enthalpies (of metal halides, carbonyls and RuO₄), all four methods put the way from the gaseous precursor to the film too far uphill, by a mean 1.6 to 1.9 eV a molecule (47% to 57% of the mean size). Their spread doesn't show this error, and how it's shared among the steps is unknown."], "members": [{"member": "W(110)", "rev-vdW-DF2": -0.74, "r²SCAN+rVV10": -0.97, "optB88-vdW": -0.58, "RPBE": -0.56}, {"member": "tetragonal WSi₂(112)", "rev-vdW-DF2": -0.13, "r²SCAN+rVV10": -0.19, "optB88-vdW": -0.13, "RPBE": -0.02}], "agreement": {"margin": 0.05, "all methods but RPBE": {"on_each_member's_sign": {"agree": 2, "disagree": 0}, "on_each_pair's_order": {"agree": 1, "disagree": 0}}, "all methods": {"on_each_member's_sign": {"agree": 1, "disagree": 0, "too_close_to_tell": 1}, "on_each_pair's_order": {"agree": 1, "disagree": 0}}, "r²SCAN+rVV10 against rev-vdW-DF2": {"on_each_member's_sign": {"agree": 2, "disagree": 0}, "on_each_pair's_order": {"agree": 1, "disagree": 0}, "mean_difference": -0.145, "mean_absolute_difference_as_percent_of_the_mean_size": 33.3, "mean_absolute_difference_in_changes_between_members_as_percent_of_their_mean_size": 27.9}, "optB88-vdW against rev-vdW-DF2": {"on_each_member's_sign": {"agree": 2, "disagree": 0}, "on_each_pair's_order": {"agree": 1, "disagree": 0}, "mean_difference": 0.08, "mean_absolute_difference_as_percent_of_the_mean_size": 18.4, "mean_absolute_difference_in_changes_between_members_as_percent_of_their_mean_size": 26.2}, "RPBE against rev-vdW-DF2": {"on_each_member's_sign": {"agree": 1, "disagree": 0, "too_close_to_tell": 1}, "on_each_pair's_order": {"agree": 1, "disagree": 0}, "mean_difference": 0.145, "mean_absolute_difference_as_percent_of_the_mean_size": 33.3, "mean_absolute_difference_in_changes_between_members_as_percent_of_their_mean_size": 11.5}}}, {"quantity": "the barrier, as the rise from the reactants to the highest of them, the top and the products, in eV", "methods_and_checks": ["Plane-wave PAW DFT. rev-vdW-DF2 made the structures and vibrations, from starts that learned potentials proposed, and r²SCAN+rVV10, optB88-vdW and RPBE are single points on those structures. optB88-vdW is close kin to rev-vdW-DF2, so their agreement shows little, and RPBE has no dispersion, so it binds large fragments too weakly. A star marks what is adsorbed. Each fragment is alone in its cell on a clean face, where a film that grows is crowded and rough. Energies are electronic, with no zero-point energy unless they say so. Against 15 barriers of small molecules on Ru, Rh, Ir and NiAl, derived from measurements (three are those of functionals that match molecular beams, one of them RPBE), the mean absolute error was 0.41 eV (46% of the mean size) in rev-vdW-DF2, 0.50 (55%) in r²SCAN+rVV10, 0.35 (39%) in optB88-vdW and 0.16 (18%) in RPBE. On average rev-vdW-DF2 put the 7 from the gas 0.56 eV (77%) too low, the 5 splittings on the surface 0.29 eV (31%) too low and the 3 recombinations 0.28 eV (22%) too high. In rev-vdW-DF2, 29 differences between them of over 0.2 eV (0.87 on average) were 58% off, and 86% had the right sign. So rev-vdW-DF2 missed our pass mark (0.2 eV and 25%, with differences under 50% off and 85% right in sign). RPBE met it. Trends between faces are barely tested. No measured case had a halogen, a precursor or a large ligand, or was on Mo or a silicide. In all 26 whole reactions that were checked against tabulated enthalpies (of metal halides, carbonyls and RuO₄), all four methods put the way from the gaseous precursor to the film too far uphill, by a mean 1.6 to 1.9 eV a molecule (47% to 57% of the mean size). Their spread doesn't show this error, and how it's shared among the steps is unknown."], "members": [{"member": "W(110)", "rev-vdW-DF2": 0.72, "r²SCAN+rVV10": 0.69, "optB88-vdW": 0.74, "RPBE": 0.61}, {"member": "tetragonal WSi₂(112)", "rev-vdW-DF2": 0.88, "r²SCAN+rVV10": 0.93, "optB88-vdW": 0.98, "RPBE": 0.97}], "agreement": {"margin": 0.05, "all methods but RPBE": {"on_each_member's_sign": {"agree": 2, "disagree": 0}, "on_each_pair's_order": {"agree": 1, "disagree": 0}}, "all methods": {"on_each_member's_sign": {"agree": 2, "disagree": 0}, "on_each_pair's_order": {"agree": 1, "disagree": 0}}, "r²SCAN+rVV10 against rev-vdW-DF2": {"on_each_member's_sign": {"agree": 2, "disagree": 0}, "on_each_pair's_order": {"agree": 1, "disagree": 0}, "mean_difference": 0.01, "mean_absolute_difference_as_percent_of_the_mean_size": 5.0, "mean_absolute_difference_in_changes_between_members_as_percent_of_their_mean_size": 50.0}, "optB88-vdW against rev-vdW-DF2": {"on_each_member's_sign": {"agree": 2, "disagree": 0}, "on_each_pair's_order": {"agree": 1, "disagree": 0}, "mean_difference": 0.06, "mean_absolute_difference_as_percent_of_the_mean_size": 7.5, "mean_absolute_difference_in_changes_between_members_as_percent_of_their_mean_size": 50.0}, "RPBE against rev-vdW-DF2": {"on_each_member's_sign": {"agree": 2, "disagree": 0}, "on_each_pair's_order": {"agree": 1, "disagree": 0}, "mean_difference": -0.01, "mean_absolute_difference_as_percent_of_the_mean_size": 12.5, "mean_absolute_difference_in_changes_between_members_as_percent_of_their_mean_size": 125.0}}}]}